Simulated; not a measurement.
{"formula": "ZnBe2S3", "space_group": "Fdd2", "property": "point defect", "of": {"defect": "Zn on Be's site", "site": ["Be", "8a", 0, 0, 0.4999]}, "method": {"name": "r²SCAN supercell at one k-point, searched from several starting structures in PBEsol, corrected for its size, and set against HSE06's band edges", "program": "VASP 6.6.1, with our DFT code for the band edges and the permittivity, and pydefect 0.10.1 for the correction"}, "notes": ["An electron that might trap itself beside it wasn't sought. Only the nearest neighbours are listed, so longer bonds may be left out. HSE06 often makes so wide a gap too narrow, by a few tenths of an eV or, in the widest, by over 2 eV, so levels may lie further from one edge or both than is given, and one just inside the true gap may be missed. The edges' error also passes into the formation energies of charged states, and of those with a shallow or localised carrier.", "The remaining notes are on the crystal's structure and ground state.", "The gap in r²SCAN is typically 20 to 30% too narrow, by our tests."], "caution": "Some of these results are doubtful; see the notes after them.", "structure": {"cell": {"a": 7.148, "b": 21.424, "c": 10.031}, "sites": [["Zn", "16b", 0.0017, 0.1696, 0], ["Be", "8a", 0, 0, 0.0005], ["Be", "8a", 0, 0, 0.4999], ["Be", "16b", 0.0009, 0.1656, 0.4991], ["S", "16b", 0.0018, 0.2576, 0.1332], ["S", "16b", 0.0161, 0.4212, 0.6233], ["S", "16b", 0.0162, 0.0825, 0.6174]], "relaxed_in": "r²SCAN", "starting_structure": "a calculated one from the Alexandria database"}, "values": {"host_band_gap_eV": 4.1, "stable_charges": [0], "transition_levels": [], "formation_energy_with_fermi_level_at_valence_band_top_eV": {"0": 0.03}, "formation_energy_with_fermi_level_in_mid_gap_eV": 0.03, "growth_for_these_energies": {"favours_the_defect": "most", "chemical_potentials_from_elements_at_0_K_eV": {"Zn": 0.0, "Be": -0.48}, "in_equilibrium_with": ["the phases into which the crystal would decompose, in its place", "solid BeS from the Materials Project", "solid ZnS from the Materials Project"]}}, "ground_state": {"method": "r²SCAN", "program": "our DFT code", "energy_above_hull_meV_per_atom": 19, "magnetic_order": "none"}, "notes_on_the_results": {"notes": ["Charges from +2 to −2 were calculated, in a supercell of 72 atoms whose images lie 10.0 Å apart. There, at one mean-value k-point, away from Γ, VASP relaxed 20 defect structures with PBEsol, and then, with r²SCAN, the best at each charge that the defect held. A relaxation stops, often at its first step in the second functional, once it is predicted to gain under 4 meV more in the first or 8 meV in the second, and that gain is counted. One that runs out of steps may have up to 50 meV left. The size correction (after Kumagai and Oba) uses a static permittivity of 7.7 to 7.8 by axis. Of three sites it is on the one that is lowest at a charge of 0, by 0.11 and 0.19 eV in PBEsol. Its other charges were started only there, and on another site its levels may differ.", "Aligned by the mean electrostatic potential, HSE06's valence-band top lies 0.46 eV below r²SCAN's, and its conduction-band bottom 0.09 eV above r²SCAN's, whose gap is 3.56 eV with the supercell's settings. Unless it is said below, a deep level stays put while those edges move, so its depth changes by that edge's shift.", "The defect is neutral at every Fermi level, with no level in the gap.", "At a charge of 0, it has 4 S at 2.29 to 2.31 Å, where Be had 4 S at 2.14 Å.", "These energies put the crystal 19 meV per atom above its competing phases of other formulas, which is within the functional's error, so it is taken as level with them, which narrows the chemical potentials' range or fixes them.", "With the Fermi level at the valence-band top, the formation energy is 1.30 eV at a charge of +2 and 9.61 eV at −2. By these runs those charges are never stable, and in a larger cell the defect may not keep them."], "on_the_method": {"known_error": "This sort of defect wasn't checked systematically, but donors' levels deeper than 0.1 eV were 0.4 eV from measured ones on average, and anion vacancies' 0.6 eV; formation energies were 0.5 eV off for Schottky and Frenkel pairs, nearly all in halides, and a like calculation of neutral oxygen vacancies was 0.8 eV off."}}, "run_times": {"this_property": ["Our DFT code, r²SCAN single point (24 atoms, 32 k-points): 13 s on 4 vCPUs (Intel Xeon).", "Our DFT code, HSE06 single point with band energies (24 atoms, 15 k-points, bands at 1 k-point): 45 s on 16 vCPUs (AMD EPYC).", "Our DFT code, r²SCAN single point with band energies (24 atoms, 63 k-points, bands at 4 k-points): 18 s on 4 vCPUs (Intel Xeon).", "Our DFT code, r²SCAN DFPT Γ-point phonons, permittivity and Born charges with their ground state (24 atoms, 32 k-points, further k-points of its own for the field's response): 78 s on 16 vCPUs (AMD EPYC).", "pydefect, finite-size charge corrections, 17 runs: 1 to 4 s each on 4 vCPUs (AMD EPYC), summing to 57 s.", "Its runs, timed or not, include those on the perfect crystal, and any on an element, but not those behind its hull of competing phases."]}}